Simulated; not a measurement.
{"material": "amorphous SiO₂/largely crystalline HfO₂ with an oxide layer of 50% Li and 50% Mg", "family": "dipole layers between amorphous silica and largely crystalline hafnia", "design": {"dopant": "Li", "codopant": "Mg", "share": 50}, "added_cations_1e14_per_cm2": {"Li": 3.63, "Mg": 3.63}, "method": "Learned potentials made this structure. NEP89 quenched the two films, and PET-MAD relaxed them, and then, with every mass set to 25 u, melted the middle of the stack at 5000 K, held it at 3200 K for 4.5 ps, cooled it to 1400 K in 9 ps and then to 100 K, and relaxed it. r²SCAN at 500 eV (PAW, Γ point, dipole correction) then relaxed it for up to 12 steps, towards 0.12 eV/Å. Atoms tagged 0 stayed where the potentials put them, and those tagged 2 moved as one body. The undoped stacks' and crystalline oxides' values were calculated beforehand in the DFT code, with the same PAW files. A threshold shift is the vacuum step of a blank, which is the same stack with a layer of HfO₂, less this stack's.", "check_against_measurements": "This method missed its check: for six elements, differences between mean shifts were 0.32 V off, where 0.25 was allowed and predicting no change gives 0.44. That supports a large change's direction, and not its size. The other quantities are unchecked. No measured shift was compared for Li.", "limits": "There is no silicon channel, gate metal or fixed charge, and the layer was put at the interface by hand. The potentials have no explicit long-range electrostatics. PET-MAD's energies favour large dipoles more than r²SCAN's do, so it probably exaggerates differences between layers. The slab's free faces can set its gap. The melt's height is fixed by an assumed volume for each oxide, which the added thickness mostly repeats.", "note": "This is one small glass. Its step scatters from glass to glass by 0.6 to 1.2 V, depending on the layer, so only the mean of many is a prediction. A state's shares are as the DFT code divides it among the atoms, and another division would give other shares.", "zero_of_the_shifts": "The blank only adds HfO₂ to HfO₂, which should shift nothing, yet its vacuum step lies 0.26 ± 0.05 V from that of the stack with no layer, for an unknown cause. So the zero of these shifts is unsure by about that much, and those from the blank were mostly more negative than the measured ones.", "threshold_shift_of_all_cells_V": {"mean": -0.678, "standard_error": 0.085, "cells": 128, "mean_from_the_stack_with_no_layer": -0.414}, "r2SCAN": {"vacuum_step_hafnia_less_silica_eV": -1.324, "slab_gap_eV": 4.326, "highest_filled_state_shares": {"O": 0.95, "Si": 0.02, "Hf": 0.03, "Li": 0.01, "Mg": 0.0}, "lowest_empty_state_shares": {"O": 0.39, "Si": 0.0, "Hf": 0.6, "Li": 0.0, "Mg": 0.0}, "threshold_shift_V": 0.029, "largest_force_left_eV_per_angstrom": 0.076, "dopants": {"Li": {"effective_coordination_number": 3.28, "oxygen_bond_angstrom": 1.937, "share_of_its_oxygens_on_Si": 0.69, "share_of_its_oxygens_on_Hf": 0.69}, "Mg": {"effective_coordination_number": 3.94, "oxygen_bond_angstrom": 1.978, "share_of_its_oxygens_on_Si": 0.69, "share_of_its_oxygens_on_Hf": 0.54}}, "Si_O_Si_bridges": 40, "oxygens_on_one_Si": 16, "O_O_bonds": 0}, "structure_from_the_learned_potentials": {"cell_angstrom": [10.5, 10.5, 28.0], "elements": "O O Si O O O O Si O O O Si O O O Si O Si Si O O O O O O O Si O Si Si O O O Si O O Si O Si O Si O O O O Si O O Si O Si O O O O Si O O Si O O Si Si O O Si Si O Si Si O O O O Hf O O O O O O O O O Hf Hf O Hf Hf O O Hf O Hf O O O Hf O Hf Hf O O O O O O Hf Hf O O O Hf Hf O O Hf O Hf O O Hf O O O Hf O O O O Hf Hf O Hf O O O Hf O O O O Hf Hf O Li O O Mg O Mg Li Mg O Li O Li Mg", "tags": "10001001100001100100101100100110101011111001100111110011100001001111001122121112221222121112211211212121222122111212121122221221111222112111212111111111111111", "positions_angstrom": [[3.893, 9.819, 10.228], [10.329, 9.98, 5.576], [3.38, 1.358, 6.279], [6.757, 5.049, 8.473], [0.688, 9.546, 10.172], [6.169, 8.656, 5.776], [4.841, 9.188, 7.958], [3.758, 0.238, 15.351], [5.564, 5.521, 12.874], [3.032, 5.545, 5.351], [8.821, 7.913, 5.652], [7.364, 7.682, 6.319], [7.902, 3.769, 6.504], [8.158, 7.621, 10.7], [3.416, 1.876, 10.537], [0.332, 0.782, 6.395], [10.494, 8.426, 7.684], [4.278, 2.092, 9.195], [10.331, 9.633, 8.774], [9.469, 2.91, 8.5], [9.615, 4.498, 10.996], [4.723, 3.605, 9.1], [5.045, 6.028, 10.352], [6.462, 9.246, 10.0], [10.488, 4.592, 6.796], [1.016, 7.548, 5.385], [10.213, 3.494, 9.849], [3.54, 8.05, 6.014], [9.413, 3.357, 6.94], [4.658, 6.541, 11.9], [2.41, 0.049, 12.124], [0.295, 0.471, 7.998], [10.346, 2.091, 10.672], [10.304, 8.426, 6.054], [5.219, 0.69, 12.012], [1.853, 0.997, 5.959], [0.975, 9.818, 11.756], [3.132, 6.394, 12.231], [3.756, 0.494, 11.363], [0.076, 5.446, 13.437], [9.618, 1.67, 12.093], [9.912, 2.078, 6.072], [6.963, 6.157, 6.016], [6.591, 3.985, 10.898], [0.925, 4.428, 9.255], [3.625, 4.202, 6.117], [1.872, 6.428, 7.517], [10.386, 0.304, 12.512], [7.79, 8.441, 9.402], [5.594, 1.065, 9.241], [5.754, 4.727, 9.705], [8.018, 1.442, 12.097], [3.558, 1.579, 7.886], [3.666, 2.724, 5.428], [5.989, 3.007, 13.202], [5.196, 9.944, 9.311], [3.226, 1.743, 15.492], [4.324, 0.111, 5.812], [2.386, 6.914, 6.033], [5.187, 4.408, 6.485], [7.48, 7.823, 7.919], [7.941, 9.022, 15.119], [4.714, 9.126, 6.357], [2.556, 3.998, 7.341], [0.86, 8.52, 12.682], [9.577, 4.458, 12.638], [6.568, 4.303, 12.53], [9.94, 2.922, 13.099], [6.7, 4.818, 6.862], [1.29, 4.928, 7.752], [7.619, 9.758, 13.707], [8.774, 9.719, 9.137], [6.346, 5.626, 22.584], [1.096, 8.38, 20.824], [2.942, 3.138, 16.898], [1.088, 5.653, 20.633], [2.652, 9.655, 14.882], [8.034, 4.769, 13.043], [9.908, 9.499, 18.983], [4.6, 8.382, 20.812], [4.599, 0.407, 20.627], [6.347, 0.376, 22.58], [1.616, 2.18, 17.981], [2.844, 5.628, 22.578], [9.849, 9.5, 21.122], [8.094, 1.663, 22.217], [5.28, 7.958, 12.362], [8.095, 6.912, 22.214], [0.95, 0.42, 18.455], [9.561, 1.231, 17.9], [9.831, 4.473, 19.017], [4.596, 1.665, 22.211], [4.595, 3.131, 20.822], [4.674, 0.408, 18.604], [6.337, 4.432, 19.023], [9.846, 8.065, 22.649], [9.524, 8.762, 15.398], [8.065, 0.053, 18.385], [6.344, 8.068, 22.636], [4.69, 5.585, 18.456], [4.596, 6.917, 22.206], [7.058, 7.682, 15.253], [6.344, 2.817, 22.646], [4.406, 2.218, 17.964], [1.092, 3.128, 20.821], [9.843, 5.623, 22.584], [8.102, 8.377, 20.824], [10.112, 8.096, 17.331], [9.841, 4.247, 21.114], [9.843, 2.815, 22.642], [4.09, 7.457, 17.989], [1.397, 7.29, 18.038], [8.112, 5.646, 18.303], [2.843, 4.248, 21.114], [4.465, 7.714, 15.515], [2.849, 8.067, 22.635], [2.741, 8.198, 16.56], [9.849, 0.375, 22.593], [6.486, 1.161, 13.686], [2.871, 4.585, 18.881], [2.844, 2.816, 22.641], [2.849, 9.5, 21.11], [8.102, 0.401, 20.636], [4.597, 5.652, 20.629], [6.335, 6.403, 17.543], [1.094, 1.664, 22.213], [2.85, 0.376, 22.578], [1.456, 7.299, 15.228], [4.659, 4.389, 16.775], [7.416, 9.805, 16.502], [6.304, 3.02, 17.112], [6.346, 4.248, 21.116], [8.092, 3.124, 20.822], [1.093, 6.914, 22.213], [6.638, 1.943, 15.52], [9.889, 6.062, 17.027], [8.093, 5.651, 20.632], [1.029, 5.365, 18.376], [6.71, 1.493, 18.406], [2.838, 10.071, 19.014], [1.092, 0.405, 20.632], [1.542, 4.584, 16.546], [6.353, 9.5, 21.111], [5.877, 8.212, 16.915], [4.256, 10.001, 16.797], [5.7, 6.582, 14.509], [5.017, 10.488, 14.415], [8.354, 7.712, 18.126], [0.379, 5.624, 15.372], [7.983, 4.076, 17.036], [1.508, 6.762, 13.033], [6.647, 1.77, 10.842], [0.774, 9.16, 14.557], [6.179, 9.476, 18.86], [9.46, 3.04, 17.709], [1.09, 9.613, 16.9], [4.311, 8.746, 13.805], [7.037, 8.637, 12.004]]}, "structure_after_r2SCAN": {"cell_angstrom": [10.5, 10.5, 28.0], "elements": "O O Si O O O O Si O O O Si O O O Si O Si Si O O O O O O O Si O Si Si O O O Si O O Si O Si O Si O O O O Si O O Si O Si O O O O Si O O Si O O Si Si O O Si Si O Si Si O O O O Hf O O O O O O O O O Hf Hf O Hf Hf O O Hf O Hf O O O Hf O Hf Hf O O O O O O Hf Hf O O O Hf Hf O O Hf O Hf O O Hf O O O Hf O O O O Hf Hf O Hf O O O Hf O O O O Hf Hf O Li O O Mg O Mg Li Mg O Li O Li Mg", "tags": "10001001100001100100101100100110101011111001100111110011100001001111001122121112221222121112211211212121222122111212121122221221111222112111212111111111111111", "positions_angstrom": [[3.889, 9.761, 10.26], [10.329, 9.98, 5.576], [3.38, 1.358, 6.279], [6.757, 5.049, 8.473], [0.663, 9.491, 10.176], [6.169, 8.656, 5.776], [4.841, 9.188, 7.958], [3.73, -0.289, 15.184], [5.314, 5.126, 12.83], [3.032, 5.545, 5.351], [8.821, 7.913, 5.652], [7.364, 7.682, 6.319], [7.902, 3.769, 6.504], [8.246, 7.558, 10.609], [3.314, 1.828, 10.485], [0.332, 0.782, 6.395], [10.494, 8.426, 7.684], [4.256, 2.085, 9.203], [10.331, 9.633, 8.774], [9.469, 2.91, 8.5], [9.525, 4.431, 10.92], [4.723, 3.605, 9.1], [5.056, 5.924, 10.345], [6.456, 9.18, 10.018], [10.488, 4.592, 6.796], [1.016, 7.548, 5.385], [10.218, 3.44, 9.837], [3.54, 8.05, 6.014], [9.413, 3.357, 6.94], [4.627, 6.333, 11.887], [2.337, -0.036, 12.124], [0.295, 0.471, 7.998], [10.315, 2.031, 10.664], [10.304, 8.426, 6.054], [5.073, 0.769, 12.024], [1.853, 0.997, 5.959], [0.908, 9.716, 11.781], [3.09, 6.395, 12.204], [3.647, 0.462, 11.347], [0.038, 5.226, 13.319], [9.496, 1.517, 12.009], [9.912, 2.078, 6.072], [6.963, 6.157, 6.016], [6.565, 3.804, 10.889], [0.931, 4.39, 9.255], [3.625, 4.202, 6.117], [1.872, 6.428, 7.517], [10.338, 0.227, 12.501], [7.81, 8.443, 9.382], [5.556, 1.031, 9.28], [5.796, 4.651, 9.707], [7.944, 1.086, 11.946], [3.558, 1.579, 7.886], [3.666, 2.724, 5.428], [6.312, 2.782, 13.328], [5.19, 9.9, 9.341], [3.163, 1.209, 15.323], [4.324, 0.111, 5.812], [2.386, 6.914, 6.033], [5.187, 4.408, 6.485], [7.48, 7.823, 7.919], [7.821, 8.572, 15.032], [4.714, 9.126, 6.357], [2.556, 3.998, 7.341], [0.771, 8.391, 12.669], [9.432, 4.361, 12.546], [6.538, 4.109, 12.53], [9.618, 2.802, 13.026], [6.7, 4.818, 6.862], [1.29, 4.928, 7.752], [7.59, 9.431, 13.672], [8.765, 9.74, 9.114], [6.171, 4.953, 22.437], [0.921, 7.707, 20.676], [2.787, 2.54, 16.748], [0.913, 4.979, 20.485], [2.594, 9.132, 14.798], [7.93, 4.861, 12.925], [9.726, 8.862, 18.827], [4.425, 7.709, 20.664], [4.424, -0.266, 20.479], [6.172, -0.297, 22.432], [1.447, 1.54, 17.78], [2.669, 4.954, 22.43], [9.674, 8.827, 20.974], [7.92, 0.99, 22.069], [5.405, 7.639, 12.386], [7.92, 6.239, 22.066], [0.788, -0.189, 18.324], [9.409, 0.674, 17.84], [9.68, 3.846, 18.859], [4.421, 0.992, 22.063], [4.42, 2.458, 20.674], [4.526, -0.18, 18.464], [6.165, 3.811, 18.882], [9.671, 7.392, 22.501], [9.389, 8.211, 15.272], [7.911, -0.477, 18.3], [6.169, 7.394, 22.488], [4.519, 4.981, 18.318], [4.421, 6.244, 22.058], [6.92, 7.242, 15.11], [6.169, 2.144, 22.498], [4.2, 1.633, 17.884], [0.917, 2.455, 20.673], [9.668, 4.95, 22.437], [7.927, 7.704, 20.676], [9.942, 7.494, 17.176], [9.666, 3.574, 20.966], [9.668, 2.142, 22.494], [3.978, 6.871, 17.909], [1.24, 6.709, 17.91], [7.957, 4.997, 18.145], [2.668, 3.575, 20.966], [4.348, 7.172, 15.459], [2.674, 7.394, 22.487], [2.656, 7.7, 16.506], [9.674, -0.298, 22.445], [6.416, 0.788, 13.589], [2.7, 3.963, 18.737], [2.669, 2.143, 22.493], [2.674, 8.826, 20.962], [7.927, -0.272, 20.488], [4.422, 4.979, 20.481], [6.171, 5.736, 17.355], [0.919, 0.99, 22.065], [2.676, -0.298, 22.43], [1.356, 6.851, 15.149], [4.491, 3.784, 16.652], [7.336, 9.277, 16.449], [6.112, 2.442, 17.042], [6.171, 3.575, 20.968], [7.918, 2.451, 20.674], [0.918, 6.241, 22.065], [6.392, 1.319, 15.49], [9.761, 5.459, 16.877], [7.918, 4.978, 20.484], [0.873, 4.779, 18.235], [6.496, 0.898, 18.337], [2.677, 9.396, 18.814], [0.917, -0.268, 20.484], [1.412, 4.007, 16.404], [6.178, 8.827, 20.963], [5.818, 7.609, 16.861], [4.22, 9.485, 16.64], [5.56, 6.128, 14.464], [4.946, 9.977, 14.191], [8.155, 7.052, 17.928], [0.36, 5.146, 15.24], [7.826, 3.442, 16.889], [1.419, 6.601, 12.986], [6.597, 1.68, 10.831], [0.67, 8.799, 14.618], [6.039, 8.854, 18.742], [9.373, 2.459, 17.457], [0.899, 9.067, 16.732], [4.203, 8.241, 13.709], [7.12, 8.338, 11.988]]}, "run_times": ["melt and quench of 2 cells with the learned potential PET-MAD, 64 runs (158 atoms): 2,810 to 4,881 s each on 4 vCPUs (AMD EPYC, Intel Xeon).", "r²SCAN relaxation, 128 runs (158 atoms): 86 to 916 s each on 16 vCPUs (AMD EPYC, Intel Xeon).", "HSE06 single point, 4 runs (158 atoms): 367 to 1,049 s each on 16 vCPUs (AMD EPYC, Intel Xeon)."]}